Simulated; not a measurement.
{"formula": "SnSb3(PO4)4", "space_group": "Pm", "property": "lattice thermal conductivity", "of": {"temperature_K": 300}, "method": {"name": "harmonic phonons by finite displacements in r²SCAN", "program": "Our DFT code for the forces and phonopy 4.13 for the interpolation, with our own scripts for the force constants and sums", "known_error": "In our tests of r²SCAN, 11 of 136 crystals with a measured structure had an imaginary mode, and in 7 crystals whose lowest mode was at 20i to 73i cm⁻¹, VASP's lay within 9 cm⁻¹ of it."}, "notes": ["Wavevectors q are in the reciprocal axes of the conventional cell.", "The values leave out spin–orbit coupling.", "The remaining notes are on the crystal's structure and ground state.", "r²SCAN can choose the wrong magnetic order, or give one to a crystal that really has none."], "caution": "The crystal's structure or ground state is in some doubt; see the notes after the results.", "values": {"conductivity_W_per_m_K": null}, "structure": {"cell": {"a": 5.173, "b": 6.716, "c": 9.555, "beta": 89.17}, "sites": [["Sn", "1a", 0.1983, 0, -0.0249], ["Sb", "1a", 0.0121, 0, 0.4665], ["Sb", "1b", 0.6971, 0.5, 0.1516], ["Sb", "1b", 0.4996, 0.5, 0.6473], ["P", "1a", 0.6606, 0, 0.1959], ["P", "1a", 0.5392, 0, 0.6928], ["P", "1b", 0.1428, 0.5, 0.9178], ["P", "1b", 0.0432, 0.5, 0.4196], ["O", "1a", 0.3693, 0, 0.1644], ["O", "1a", 0.5357, 0, 0.8537], ["O", "1a", 0.6727, 0, 0.3572], ["O", "1a", 0.8318, 0, 0.6525], ["O", "1b", 0.334, 0.5, 0.4583], ["O", "1b", 0.8511, 0.5, 0.9588], ["O", "1b", 1.0407, 0.5, 0.2571], ["O", "1b", 1.1512, 0.5, 0.7562], ["O", "2c", 0.2791, 0.3168, 0.9772], ["O", "2c", 0.4005, 0.1827, 0.6339], ["O", "2c", 0.801, 0.182, 0.1331], ["O", "2c", 0.9034, 0.317, 0.4778]], "relaxed_in": "r²SCAN", "starting_structure": "a calculated one from the Alexandria database"}, "ground_state": {"method": "r²SCAN", "program": "our DFT code", "energy_above_hull_meV_per_atom": 56, "magnetic_order": "ferromagnetic", "kind_of_order_is_decided_in_this_method": false}, "notes_on_the_results": {"notes": ["No conductivity was calculated, since the Boltzmann equation needs every phonon to be real.", "There are imaginary modes at 4 of the 8 wavevectors that were calculated. The lowest calculated mode is 37i cm⁻¹ at q = (1/2, 0, 0). It has 52% of its kinetic energy on O, 22% on Sn and 20% on Sb, and moves the atoms mostly along b. O moves furthest. So the crystal would distort at 0 K, unless zero-point motion prevents it. Heat can make such a structure stable, which harmonic phonons can't show.", "The remaining notes are on the crystal's structure and ground state.", "The crystal's relaxation moved far from the starting structure.", "The magnetic order is undecided, since a rougher run with opposed spins, which are slight within the atomic spheres, ended near or below parallel spins and wasn't followed up.", "In r²SCAN, a gap as narrow as this crystal's is often half the real one, or less."]}, "run_times": {"this_property": ["Our DFT code, r²SCAN single point, 365 runs (spin-polarised): from 28 s (24 atoms, 192 k-points) to 7.7 min (48 atoms, 96 k-points) on 16 vCPUs, summing to 8.4 h.", "Our DFT code, PBEsol single point (24 atoms, 36 k-points, spin-polarised): 19 s on 4 vCPUs (AMD EPYC).", "Our DFT code, PBEsol single point (24 atoms, 280 k-points, spin-polarised): 28 s on 16 vCPUs (AMD EPYC).", "Our DFT code, PBEsol relaxation (24 atoms, 120 k-points, spin-polarised, 9 steps): 33 s on 16 vCPUs (AMD EPYC).", "Our DFT code, PBEsol single point with band energies, 3 runs (24 atoms, 280 k-points, spin-polarised): from 29 s (bands at 45 k-points) to 2.8 min (bands at 15 k-points) on 16 vCPUs, summing to 4.6 min.", "phonopy, phonon spectrum and thermal properties from given force constants (24 atoms): 2 s on 4 vCPUs (AMD EPYC).", "phonopy, phonon density of states from given force constants (24 atoms): 1 s on 4 vCPUs (AMD EPYC).", "Together these used 136 vCPU-hours."]}}